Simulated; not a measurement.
{"material": "amorphous Si₇₉Ca₂₁ oxide", "nominal_atomic_percent": {"Ca": 7.53, "O": 64.16, "Si": 28.32}, "how_its_cells_were_made": "The learned potential PET-MAD-S 1.6 cooled 6 melts of about 99 atoms (starting temperature 3800 to 4400 K) at 83 to 96 K/ps, with its pressure corrected to DFT's, to 45% of their starting temperature, and then to 300 K in a few ps. VASP, in r²SCAN+rVV10 without spin, then relaxed each glass's atoms and volume at 0 K. Springs kept the hot anions from pairing. So fast a quench leaves more disorder than a real glass has, and the composition may really crystallise or unmix.", "cell": "Number 1 of 6. One cell's values scatter about the glass's.", "atoms_in_the_cell": {"Ca": 7, "O": 63, "Si": 28}, "structure": {"method": "A learned potential's quench, last relaxed in r²SCAN+rVV10 by our DFT code.", "cubic_cell_side_angstrom": 11.143, "positions_angstrom": {"Ca": [[7.6, 2.1, 9.84], [7.62, 4.65, 1.02], [9.36, 8.18, 2.21], [10.87, 0.06, 0.54], [9.17, 11.13, 3.95], [2.43, 8.15, 9.22], [11.0, 5.87, 9.84]], "O": [[5.13, 5.27, 9.21], [7.47, 8.77, 0.68], [6.98, 7.04, 8.61], [9.26, 3.01, 7.51], [4.08, 5.17, 0.52], [5.34, 7.81, 2.07], [1.58, 6.84, 5.6], [3.47, 3.38, 9.89], [2.08, 6.2, 10.15], [3.09, 7.97, 3.64], [0.83, 6.94, 8.06], [2.52, 4.92, 7.22], [6.58, 7.08, 4.52], [9.03, 5.55, 7.81], [5.17, 1.19, 9.01], [1.56, 5.32, 1.3], [2.49, 5.41, 3.63], [8.53, 8.98, 4.14], [3.28, 10.48, 8.78], [0.72, 3.54, 10.22], [10.71, 2.48, 1.2], [10.14, 1.12, 6.33], [1.27, 0.61, 5.3], [9.97, 1.54, 10.11], [2.82, 3.33, 5.14], [3.81, 9.92, 2.01], [6.77, 5.42, 6.48], [7.97, 0.11, 6.96], [4.88, 10.44, 10.84], [5.92, 9.99, 8.29], [6.36, 10.75, 1.9], [4.07, 3.4, 2.89], [8.28, 7.61, 6.4], [4.58, 7.89, 9.52], [8.04, 2.05, 5.17], [1.47, 2.42, 7.17], [9.3, 4.08, 10.71], [6.07, 3.51, 10.93], [4.45, 1.28, 1.38], [9.19, 4.41, 5.29], [8.88, 2.99, 2.97], [7.73, 6.61, 2.05], [2.31, 2.73, 1.0], [0.28, 2.53, 3.74], [0.1, 0.06, 2.95], [10.55, 6.81, 0.8], [6.97, 4.38, 4.02], [2.52, 1.24, 3.12], [5.41, 0.6, 6.44], [1.92, 1.25, 10.06], [0.6, 7.08, 3.12], [6.48, 9.42, 5.74], [9.02, 10.48, 1.71], [6.37, 6.54, 11.05], [10.54, 4.81, 2.57], [0.91, 0.03, 7.87], [6.97, 2.34, 7.55], [1.11, 9.93, 10.2], [7.58, 0.14, 10.73], [4.22, 2.87, 7.23], [0.09, 4.81, 6.71], [4.71, 5.19, 4.83], [2.95, 7.55, 1.07]], "Si": [[3.34, 2.18, 2.11], [2.14, 2.77, 10.54], [6.26, 5.56, 4.95], [8.24, 3.46, 4.4], [1.77, 11.01, 9.23], [4.74, 4.28, 10.43], [6.47, 10.56, 6.87], [3.55, 4.32, 4.12], [9.7, 4.41, 6.84], [7.5, 8.29, 5.14], [3.81, 8.31, 2.21], [4.88, 10.88, 1.25], [0.26, 6.02, 1.89], [7.73, 6.43, 7.35], [5.67, 6.78, 9.55], [1.96, 6.87, 4.04], [7.62, 10.41, 0.88], [1.26, 5.94, 6.92], [2.73, 6.06, 0.43], [4.84, 10.73, 9.26], [8.52, 1.69, 6.75], [6.67, 7.46, 1.21], [1.05, 1.05, 3.76], [10.4, 2.92, 10.75], [10.49, 3.21, 2.62], [0.6, 1.09, 6.69], [5.41, 1.83, 7.51], [2.74, 3.37, 6.76]]}}, "density": {"method": "The volume that VASP's r²SCAN+rVV10 gave after the learned potential's quench.", "known_error": "It was 4% from the measured density (root mean square) in 45 oxide glasses and dense films.", "g_per_cm3": 2.49}, "thermal_conductivity": {"method": "Calculated by the harmonic theory of Allen and Feldman, in r²SCAN+rVV10 without spin, by our plane-wave PAW DFT code. That relaxed the cell's atoms again at its volume, to 0.003 eV/Å, and found its force constants by perturbation theory, at 500 eV and Γ. They were interpolated to 4×4×4 wavevectors, with the long-ranged forces of the Born charges. A mode's diffusivity sums its couplings to the others by the heat flux, and we gave that sum's delta function a Gaussian's standard deviation of 1.5 meV, which is four spacings of the lower half of the modes. The modes have Bose–Einstein statistics, and the structure is frozen at every temperature. Anharmonicity, the long free paths of sound waves, any electrons' heat and a film's interfaces are left out.", "known_error": "It usually reads low, and it failed its check on films. For about 55 bulk oxide glasses at room temperature, it gave a median 0.8 of the measured value, and 0.65 to 1.1 for eight in ten. About a quarter of those were measured as diffusivities, which we multiplied by our own heat capacities. For 19 oxide and nitride films the median was 0.8 too, but that range was 0.5 to 1.6, and it predicted the changes between one laboratory's films no better than assuming none. In–Zn and In–Ga–Zn oxides read 0.45 to 0.75, and no oxide of Hf or Zr could be checked. Other temperatures are nearly unchecked, and the cold values can be much lower still, as Si₃N₄'s was at 100 K.", "at_300_k_w_per_m_k": 0.836, "along_x_y_and_z_at_300_k_w_per_m_k": [0.956, 0.764, 0.787], "by_temperature_w_per_m_k": {"100 K": 0.43, "150 K": 0.589, "200 K": 0.698, "250 K": 0.777, "300 K": 0.836, "400 K": 0.918, "500 K": 0.97, "600 K": 1.0}}, "dielectric_response": {"method": "Perturbation theory in r²SCAN+rVV10 by our DFT code, on a shifted 2×2×2 mesh, with the ions' part from the harmonic modes at Γ. One soft mode can dominate that part in a cell.", "known_error": "These weren't themselves checked against measurements. In 356 oxide cells both constants were a median 2% above those of a method in VASP, whose static constant erred by about 25% against measured oxides. That one was 1.6 to 1.8 times too high for five of nine films with much La or Zr, and only 0.4 to 0.6 of the four highest measured constants, those of Nb₂O₅, SrTa₂O₆, LaLuO₃ and a bismuth borate.", "electronic_dielectric_constant": 2.36, "static_dielectric_constant": 5.53, "mean_born_charges_e": {"Ca": 2.31, "O": -1.66, "Si": 3.15}}, "run_times": ["r²SCAN+rVV10 relaxation, perturbation theory with a field and Allen–Feldman sums in our DFT code (98 atoms): 486 s on 16 vCPUs (AMD EPYC)."]}